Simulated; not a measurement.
{"series": "CH2CHCH* + O* → CHCHCH* + OH*, on the clean faces of conductors", "what_changes": "the face", "about": "These values are gathered from the members' own records, and the series may have further members that aren't given here. A pair of members is compared in the methods that have both. The methods disagree on it if two put it in opposite orders, each by more than any stated margin, and it's otherwise too close to tell if one is within that margin. Signs are counted likewise. A percentage is null where the mean size is within the margin. Agreement between methods doesn't show that they're right.", "quantities": [{"quantity": "the reaction's energy, in eV", "methods_and_checks": ["Plane-wave PAW DFT. rev-vdW-DF2 made the structures and vibrations, from starts that learned potentials proposed, and r²SCAN+rVV10, optB88-vdW and RPBE are single points on those structures. optB88-vdW is close kin to rev-vdW-DF2, so their agreement shows little, and RPBE has no dispersion, so it binds large fragments too weakly. A star marks what is adsorbed. Each fragment is alone in its cell on a clean face, where a film that grows is crowded and rough. Energies are electronic, with no zero-point energy unless they say so. Against 9 binding energies of H, O and small molecules on Ru, Rh and Ir, derived from measurements, the mean absolute error was 0.33 eV (29% of the mean size) in rev-vdW-DF2, 0.49 (43%) in r²SCAN+rVV10, 0.33 (29%) in optB88-vdW and 0.29 (25%) in RPBE. In rev-vdW-DF2, all of them were too strong. RPBE's error is mostly that of NH₃ and two alkanes, which it binds too weakly or not at all. In rev-vdW-DF2, 7 differences between them of over 0.2 eV (0.61 on average) were 25% off, and 100% had the right sign. So rev-vdW-DF2 missed our pass mark (0.2 eV and 25%, with differences under 50% off and 85% right in sign). Trends between faces are barely tested. No measured case had a halogen, a precursor or a large ligand, or was on Mo or a compound."], "members": [{"member": "Co(0001)", "rev-vdW-DF2": 0.21, "r²SCAN+rVV10": 0.17, "optB88-vdW": 0.22, "RPBE": 0.25}, {"member": "Ir(100)", "rev-vdW-DF2": -0.59, "r²SCAN+rVV10": -0.64, "optB88-vdW": -0.6, "RPBE": -0.61}, {"member": "Mo(110)", "rev-vdW-DF2": 0.68, "r²SCAN+rVV10": 0.66, "optB88-vdW": 0.74, "RPBE": 0.75}, {"member": "Ni(111)", "rev-vdW-DF2": 0.09, "r²SCAN+rVV10": -0.03, "optB88-vdW": 0.08, "RPBE": 0.13}, {"member": "Pt(111)", "rev-vdW-DF2": 0.17, "r²SCAN+rVV10": 0.14, "optB88-vdW": 0.23, "RPBE": 0.16}, {"member": "Rh(100)", "rev-vdW-DF2": -0.27, "r²SCAN+rVV10": -0.26, "optB88-vdW": -0.29, "RPBE": -0.36}, {"member": "Rh(211)", "rev-vdW-DF2": -0.39, "r²SCAN+rVV10": -0.51, "optB88-vdW": -0.34, "RPBE": -0.23}], "agreement": {"margin": 0.05, "all methods but RPBE": {"on_each_member's_sign": {"agree": 6, "disagree": 0, "too_close_to_tell": 1}, "on_each_pair's_order": {"agree": 19, "disagree": 0, "too_close_to_tell": 2}}, "all methods": {"on_each_member's_sign": {"agree": 6, "disagree": 0, "too_close_to_tell": 1}, "on_each_pair's_order": {"agree": 18, "disagree": 1, "too_close_to_tell": 2}}, "r²SCAN+rVV10 against rev-vdW-DF2": {"on_each_member's_sign": {"agree": 6, "disagree": 0, "too_close_to_tell": 1}, "on_each_pair's_order": {"agree": 20, "disagree": 0, "too_close_to_tell": 1}, "mean_difference": -0.0529, "mean_absolute_difference_as_percent_of_the_mean_size": 16.2, "mean_absolute_difference_in_changes_between_members_as_percent_of_their_mean_size": 11.2}, "optB88-vdW against rev-vdW-DF2": {"on_each_member's_sign": {"agree": 7, "disagree": 0}, "on_each_pair's_order": {"agree": 19, "disagree": 0, "too_close_to_tell": 2}, "mean_difference": 0.02, "mean_absolute_difference_as_percent_of_the_mean_size": 9.2, "mean_absolute_difference_in_changes_between_members_as_percent_of_their_mean_size": 8.1}, "RPBE against rev-vdW-DF2": {"on_each_member's_sign": {"agree": 7, "disagree": 0}, "on_each_pair's_order": {"agree": 18, "disagree": 1, "too_close_to_tell": 2}, "mean_difference": 0.0271, "mean_absolute_difference_as_percent_of_the_mean_size": 17.9, "mean_absolute_difference_in_changes_between_members_as_percent_of_their_mean_size": 18.0}}}, {"quantity": "the barrier, as the rise from the reactants to the highest of them, the top and the products, in eV", "methods_and_checks": ["Plane-wave PAW DFT. rev-vdW-DF2 made the structures and vibrations, from starts that learned potentials proposed, and r²SCAN+rVV10, optB88-vdW and RPBE are single points on those structures. optB88-vdW is close kin to rev-vdW-DF2, so their agreement shows little, and RPBE has no dispersion, so it binds large fragments too weakly. A star marks what is adsorbed. Each fragment is alone in its cell on a clean face, where a film that grows is crowded and rough. Energies are electronic, with no zero-point energy unless they say so. Against 15 barriers of small molecules on Ru, Rh, Ir and NiAl, derived from measurements (three are those of functionals that match molecular beams, one of them RPBE), the mean absolute error was 0.41 eV (46% of the mean size) in rev-vdW-DF2, 0.50 (55%) in r²SCAN+rVV10, 0.35 (39%) in optB88-vdW and 0.16 (18%) in RPBE. On average rev-vdW-DF2 put the 7 from the gas 0.56 eV (77%) too low, the 5 splittings on the surface 0.29 eV (31%) too low and the 3 recombinations 0.28 eV (22%) too high. In rev-vdW-DF2, 29 differences between them of over 0.2 eV (0.87 on average) were 58% off, and 86% had the right sign. So rev-vdW-DF2 missed our pass mark (0.2 eV and 25%, with differences under 50% off and 85% right in sign). RPBE met it. Trends between faces are barely tested. No measured case had a halogen, a precursor or a large ligand, or was on Mo or a silicide."], "members": [{"member": "Co(0001)", "rev-vdW-DF2": 1.09, "r²SCAN+rVV10": 1.11, "optB88-vdW": 1.12, "RPBE": 1.1}, {"member": "Ir(100)", "rev-vdW-DF2": 1.09, "r²SCAN+rVV10": 1.25, "optB88-vdW": 1.04, "RPBE": 1.05}, {"member": "Mo(110)", "rev-vdW-DF2": 1.31, "r²SCAN+rVV10": 1.37, "optB88-vdW": 1.36, "RPBE": 1.38}, {"member": "Ni(111)", "rev-vdW-DF2": 1.2, "r²SCAN+rVV10": 1.14, "optB88-vdW": 1.24, "RPBE": 1.24}, {"member": "Pt(111)", "rev-vdW-DF2": 1.28, "r²SCAN+rVV10": 1.45, "optB88-vdW": 1.26, "RPBE": 1.22}, {"member": "Rh(100)", "rev-vdW-DF2": 1.3, "r²SCAN+rVV10": 1.36, "optB88-vdW": 1.33, "RPBE": 1.33}, {"member": "Rh(211)", "rev-vdW-DF2": 1.12, "r²SCAN+rVV10": 1.14, "optB88-vdW": 1.22, "RPBE": 1.43}], "agreement": {"margin": 0.05, "all methods but RPBE": {"on_each_member's_sign": {"agree": 7, "disagree": 0}, "on_each_pair's_order": {"agree": 10, "disagree": 5, "too_close_to_tell": 6}}, "all methods": {"on_each_member's_sign": {"agree": 7, "disagree": 0}, "on_each_pair's_order": {"agree": 8, "disagree": 8, "too_close_to_tell": 5}}, "r²SCAN+rVV10 against rev-vdW-DF2": {"on_each_member's_sign": {"agree": 7, "disagree": 0}, "on_each_pair's_order": {"agree": 12, "disagree": 1, "too_close_to_tell": 8}, "mean_difference": 0.0614, "mean_absolute_difference_as_percent_of_the_mean_size": 6.6, "mean_absolute_difference_in_changes_between_members_as_percent_of_their_mean_size": 81.5}, "optB88-vdW against rev-vdW-DF2": {"on_each_member's_sign": {"agree": 7, "disagree": 0}, "on_each_pair's_order": {"agree": 12, "disagree": 0, "too_close_to_tell": 9}, "mean_difference": 0.0257, "mean_absolute_difference_as_percent_of_the_mean_size": 3.8, "mean_absolute_difference_in_changes_between_members_as_percent_of_their_mean_size": 48.4}, "RPBE against rev-vdW-DF2": {"on_each_member's_sign": {"agree": 7, "disagree": 0}, "on_each_pair's_order": {"agree": 10, "disagree": 3, "too_close_to_tell": 8}, "mean_difference": 0.0514, "mean_absolute_difference_as_percent_of_the_mean_size": 6.7, "mean_absolute_difference_in_changes_between_members_as_percent_of_their_mean_size": 109.7}}}]}